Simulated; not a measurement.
{"formula": "BaBiCuSe3", "space_group": "P2_1/m", "property": "refractive index and optical absorption", "method": {"name": "r²SCAN+rVV10 by independent particles, moved to HSE06's gap, without excitons, local fields, phonons or spin–orbit coupling", "program": "dft", "known_error": "In our tests on 54 crystals with direct gaps over 1.2 eV, it missed the refractive index measured below the gap by 3% on average, while Abbe numbers were about a quarter too high, and absorption near the edge was often only half the measured."}, "notes": ["If p, d or f levels of Bi form a band edge, spin–orbit coupling mixes them, which can brighten a weak or forbidden transition, though not one that parity forbids, and can shrink the spread between polarisations.", "The onsets share the error of HSE06's gap. In our tests on 56 compounds of Tl, Pb or Bi, HSE06 without spin–orbit coupling missed the measured gap by 0.5 eV on average, and was usually too wide.", "Coordinates of k are in the reciprocal axes of the conventional cell.", "The remaining notes are on the crystal's structure and ground state.", "The ground state's two gaps alone don't show whether spin–orbit coupling has inverted the bands.", "r²SCAN+rVV10 puts Cu's and Ag's filled d levels too high, so such a compound's gap is typically 0.6 to 1.1 eV too narrow, and can close.", "With spin–orbit coupling a gap in r²SCAN+rVV10 is usually too narrow, unless the bands are inverted, so it needn't be nearer the real one than the gap without."], "caution": "Some of these results are doubtful; see the notes after them.", "values": {"refractive_index_at_long_wavelengths": 2.92, "electronic_permittivity": 8.5, "refractive_index_at_589_nm": 3.32, "refractive_index_at_589_nm_by_polarisation": {"at 29° from a": 3.14, "along b": 3.35, "at 43° from c": 3.46}, "birefringence_at_long_wavelengths": 0.13, "birefringence_at_589_nm": 0.313, "abbe_number": null, "onset_of_direct_absorption_at_1_per_μm_eV": 2.15, "onset_above_band_gap_eV": 0.63, "onset_of_direct_absorption_at_10_per_μm_eV": 2.8, "direct_absorption_at_589_nm_per_μm": 0.72, "efficiency_of_an_ideal_solar_cell_0.5_μm_thick_by_direct_absorption_percent": 15.7}, "structure": {"cell": {"a": 8.942, "b": 4.189, "c": 9.164, "beta": 104.28}, "sites": [["Ba", "2e", 0.1844, 0.25, 0.2452], ["Bi", "2e", 0.6685, 0.25, 0.1574], ["Cu", "2e", 0.0721, 0.25, 0.5795], ["Se", "2e", 0.1084, 0.25, 0.8645], ["Se", "2e", 0.5568, 0.25, 0.8248], ["Se", "2e", 0.7912, 0.25, 0.4789]], "relaxed_in": "r²SCAN+rVV10", "starting_structure": "a calculated one from the Alexandria database"}, "ground_state": {"method": "r²SCAN+rVV10", "program": "dft", "energy_above_hull_meV_per_atom": 14, "magnetic_order": "none"}, "notes_on_the_results": {"notes": ["Every transition is moved up by 0.65 eV, which makes the least direct gap 1.55 eV, as in HSE06. The band gap in HSE06 is 1.51 eV, and without phonons nothing is absorbed between the two.", "The transition across r²SCAN+rVV10's least direct gap, at a point near k = (0.53, 0, −0.21), is weak: its Kane energy 2|p|²/m is 0.01 eV, as a mean over polarisations. The first transition at that point whose mean Kane energy is 1 eV or more lies 1.29 eV higher.", "Direct absorption that is under 1 per μm, but can still matter in a thick piece, begins at the least direct gap of 1.55 eV.", "Some polarisation reaches 1 per μm at 2.08 eV, and at 2.35 eV all of them do, a spread of 0.27 eV. The first polarisation lies perpendicular to the ab plane and the last at 36° from a, 52° apart.", "Up to 9 eV, the mean ε₂, smoothed, has a peak of 16 at 4.7 eV.", "Light of 589 nm lies above the direct gap, so the index there is the real part of a complex one, which we haven't tested and which can change fast with the wavelength. The mean index rises by 0.3640 from 656 to 486 nm, for an Abbe number of 6.4, which doesn't count, since the crystal absorbs at or near those wavelengths.", "Sunlight (AM1.5G) offers 28.6 mA/cm² above the band gap of 1.51 eV, of which a film 500 nm thick on a mirror, with no reflection at its front, absorbs 14.3. With only the radiative loss of a perfect absorber with that gap, a film's efficiency would be 15.7%.", "Spin–orbit coupling, which is left out, narrows the least direct gap by 0.61 eV, and may move the onsets by as much. The absorption at 589 nm could then be much stronger. A solar cell's efficiency could be far from this one.", "The remaining notes are on the crystal's structure and ground state.", "The crystal lies 14 meV per atom above another structure of this formula, one built by analogy with a form of BaLaCuSe₃, in space group Pnma."]}, "run_times": {"this_property": ["HSE06 single point with band energies (12 atoms, 48 k-points, bands at 3 k-points): 29 s on 16 vCPUs (AMD EPYC).", "r²SCAN+rVV10 single point with independent-particle optics, 2 runs (12 atoms, 100 k-points): 23 s (1 k-point for the optics, 29 empty bands) and 5.1 min (70 empty bands) on 16 vCPUs (AMD EPYC).", "Together these used 95 vCPU-minutes."]}}